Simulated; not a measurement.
{"formula": "LuYO3", "space_group": "P6_3/mmc", "property": "relaxed structure and formation energy", "method": {"name": "r²SCAN", "program": "dft", "known_error": "On oxides and halides in our tests, it missed measured formation enthalpies by 0.07 eV per atom and volumes by 1% on average. Its competing phases and elements may have used any of our builds. Put on one zero, their energies agreed within 0.13 meV per atom in nine of ten, but about one magnetic run in fifty ended in another state."}, "notes": ["The hull is built from a list of measured and predicted phases of these elements, in the same method. Most of those were relaxed by a learned potential and then loosely by DFT, which in a few left the potential's cell as it was.", "In our tests the cohesive energies of 22 transition metals missed by 0.4 eV per atom on average, and a compound carries its elements' errors in proportion.", "A label such as O1 counts that element's sites, in the structure's order.", "The formation energy is relative to hcp Lu (ferromagnetic in r²SCAN, unlike the real metal; the moments lower that metal by about 25 meV per Lu atom), hcp Y (ferromagnetic in r²SCAN, unlike the real metal; the moments lower that metal by about 40 meV per Y atom) and O₂ molecules.", "The relaxed crystal is itself among the listed phases, one from the Materials Project.", "The gap in r²SCAN is typically 20 to 30% too narrow, by our tests."], "caution": "Some of these results are doubtful; see the notes after them.", "structure": {"cell": {"a": 3.648, "c": 12.694}, "sites": [["Lu", "2c", "1/3", "2/3", 0.25], ["Y", "2a", 0, 0, 0], ["O", "2b", 0, 0, 0.25], ["O", "4f", "1/3", "2/3", 0.0782]], "relaxed_in": "r²SCAN", "before_relaxation": {"source": "a calculated one from the Materials Project", "space_group": "P6_3/mmc", "cell": {"a": 3.667, "c": 12.75}, "sites": [["Lu", "2c", "1/3", "2/3", 0.25], ["Y", "2a", 0, 0, 0], ["O", "2b", 0, 0, 0.25], ["O", "4f", "1/3", "2/3", 0.079]]}}, "values": {"formation_energy_eV_per_atom": -3.79, "energy_above_hull_meV_per_atom": 75, "cohesive_energy_eV_per_atom": 7.18, "band_gap_eV": 3.66, "gap_is_direct": true, "least_direct_gap_eV": 3.66, "density_g_per_cm3": 7.08, "volume_Å3_per_atom": 14.63, "magnetic_order": "none", "dimensions_of_bonding": 3, "is_polar": false, "nearest_neighbours_Å": {"Lu–O": 2.11, "Y–O": 2.33}, "neighbours": {"Lu": "5 O (3 at 2.11 and 2 at 2.18 Å) [LuO₅ trigonal bipyramid]", "Y": "6 O at 2.33 Å", "O1": "3 Lu at 2.11 Å", "O2": "1 Lu at 2.18 Å and 3 Y at 2.33 Å"}, "shortest_distances_of_other_pairs_Å": {"Lu–Lu": 3.65, "Y–Y": 3.65, "Lu–Y": 3.81}, "lowest_mixture_of_other_formulas": [{"formula": "Lu2O3", "space_group": "Ia-3", "share_of_atoms": 0.5, "formation_energy_eV_per_atom": -3.86, "structure_is_from": "the Materials Project"}, {"formula": "Y2O3", "space_group": "Ia-3", "share_of_atoms": 0.5, "formation_energy_eV_per_atom": -3.871, "structure_is_from": "the Materials Project"}], "energy_above_that_mixture_meV_per_atom": 75}, "notes_on_the_results": {"notes": ["A learned potential took the relaxation's first steps, and DFT finished it. Its relaxation looked for no distortion of lower symmetry, except any that an order of spins or orbitals brings. A separate calculation of its harmonic phonons, in the same method, gave an imaginary mode. That may mean that the crystal would distort at 0 K. These values are for the structure as given.", "Through its 5 O, Lu shares corners with 6 Lu (Lu–O–Lu 120°) and 6 Y. Through its 6 O, Y shares edges with 6 Y, and corners with 6 Lu.", "Another structure of this formula, one built by analogy with a form of TmYO₃, in space group C2, lies 73 meV per atom below the crystal. That structure has a formation energy of −3.863 eV per atom and 14.4 Å³ per atom, and is listed with 40 atoms in its primitive cell. On its own mesh of k-points, that structure's gap is 4.4 eV in r²SCAN.", "No moments survive from a start with parallel spins.", "The band gap is direct, at Γ."]}, "run_times": {"relaxation_and_ground_state": ["The learned potential PET-MAD, first guess at the structure, which DFT may not use (10 atoms): 10 s on 4 vCPUs (AMD EPYC).", "r²SCAN single point, 2 runs (10 atoms): 7 s (98 k-points, spin-polarised) and 8 s (300 k-points) on 4 vCPUs (Intel Xeon 6975P-C).", "r²SCAN relaxation (10 atoms, 98 k-points, 5 steps): 5 s on 4 vCPUs (AMD EPYC 9R45).", "r²SCAN single point with band energies, 2 runs (10 atoms, 98 k-points): 4 s (bands at 3 k-points) and 12 s (bands at 63 k-points) on 4 vCPUs (AMD EPYC).", "Together these used 3.1 vCPU-minutes."]}}